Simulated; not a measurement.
{"formula": "Ca4Mg3H14", "space_group": "P-62m", "property": "relaxed structure and formation energy", "method": {"name": "r²SCAN", "program": "dft", "known_error": "On compounds other than oxides and halides in our tests, it missed measured formation enthalpies by 0.06 eV per atom and volumes by 1.6% on average. Its competing phases and elements may have used one too. Put on one zero, their energies agreed within 0.13 meV per atom in nine of ten, but about one magnetic run in fifty ended in another state."}, "notes": ["A learned potential took the relaxation's first steps, and DFT finished it. No distortion of lower symmetry was looked for, except any that an order of spins or orbitals brings, so the crystal may be unstable against one.", "The hull is built from a list of measured and predicted phases of these elements, in the same method. Most of those were relaxed by a learned potential and then loosely by DFT, which in a few left the potential's cell as it was.", "The formation energy leaves out zero-point energy, which matters with so much hydrogen.", "A label such as Ca1 counts that element's sites, in the structure's order.", "The formation energy is relative to fcc Ca, hcp Mg and H₂ molecules.", "Our list of phases has no other structure of this formula, so none was compared.", "The gap in r²SCAN is typically 20 to 30% too narrow, by our tests."], "structure": {"cell": {"a": 6.208, "c": 6.859}, "sites": [["Ca", "2c", "1/3", "2/3", 0], ["Ca", "2e", 0, 0, 0.2334], ["Mg", "3g", 0.4419, 0, 0.5], ["H", "2d", "1/3", "2/3", 0.5], ["H", "3f", 0.7372, 0, 0], ["H", "3g", 0.7691, 0, 0.5], ["H", "6i", 0.3883, 0, 0.2247]], "relaxed_in": "r²SCAN", "before_relaxation": {"source": "a calculated one from the Materials Project", "space_group": "P-62m", "cell": {"a": 6.24, "c": 6.86}, "sites": [["Ca", "2c", "1/3", "2/3", 0], ["Ca", "2e", 0, 0, 0.2351], ["Mg", "3g", 0.4463, 0, 0.5], ["H", "2d", "1/3", "2/3", 0.5], ["H", "3f", 0.7372, 0, 0], ["H", "3g", 0.7707, 0, 0.5], ["H", "6i", 0.3887, 0, 0.2237]]}}, "values": {"formation_energy_eV_per_atom": -0.497, "energy_above_hull_meV_per_atom": 1, "cohesive_energy_eV_per_atom": 2.7, "band_gap_eV": 3.61, "gap_is_direct": false, "least_direct_gap_eV": 3.79, "density_g_per_cm3": 1.79, "volume_Å3_per_atom": 10.9, "magnetic_order": "none", "dimensions_of_bonding": 3, "is_polar": false, "nearest_neighbours_Å": {"Mg–H": 1.83, "Ca–H": 2.29}, "neighbours": {"Ca1": "9 H (3 at 2.32 and 6 at 2.46 Å)", "Ca2": "9 H (3 at 2.29, 3 at 2.32 and 3 at 2.41 Å) [CaH₉ tricapped trigonal prism]", "Mg": "7 H (5 at 1.83 to 2.03 and 2 at 2.38 Å) [MgH₇ pentagonal bipyramid]", "H1": "3 Mg at 1.83 Å", "H2": "4 Ca (2 at 2.29 and 2 at 2.32 Å)", "H3": "3 Mg (1 at 2.03 and 2 at 2.38 Å) and 2 Ca at 2.32 Å", "H4": "1 Mg at 1.92 Å and 3 Ca (1 at 2.41 and 2 at 2.46 Å)"}, "shortest_distances_of_other_pairs_Å": {"Mg–Mg": 3.17, "Ca–Ca": 3.2, "Ca–Mg": 3.3}, "lowest_mixture_of_other_formulas": [{"formula": "Ca19Mg8H54", "space_group": "Im-3", "share_of_atoms": 0.812, "formation_energy_eV_per_atom": -0.553, "structure_is_from": "the Materials Project"}, {"formula": "MgH2", "space_group": "P4_2/mnm", "share_of_atoms": 0.188, "formation_energy_eV_per_atom": -0.265, "structure_is_from": "the Materials Project"}], "energy_above_that_mixture_meV_per_atom": 1}, "notes_on_the_results": {"notes": ["Through its 9 H, Ca1 shares faces with 3 Ca, edges with 6 Ca, and corners with 6 Mg. Through its 9 H, Ca2 shares faces with 2 Ca and 3 Mg, edges with 6 Ca, and corners with 3 Mg. Through its 7 H, Mg shares faces with 2 Ca, edges with 4 Mg, and corners with 6 Ca and 2 Mg.", "The relaxed crystal is itself among the listed phases, one from the Materials Project, and the Materials Project or the COD lists a sample in its space group.", "No moments survive from a start with parallel spins.", "The band gap is indirect, from Γ to a point near k = (0.36, 0.28, 0.5). The least direct gap lies at Γ. Here k is in the reciprocal axes of the conventional cell."]}, "run_times": {"relaxation_and_ground_state": ["r²SCAN single point, 2 runs (21 atoms): 13 s (4×4×4 k-mesh, spin-polarised) and 13 s (6×6×6 k-mesh) on 4 vCPUs (AMD EPYC).", "r²SCAN relaxation (21 atoms, 4×4×4 k-mesh, 5 steps): 16 s on 4 vCPUs (AMD EPYC).", "r²SCAN single point with band energies (21 atoms, 4×4×4 k-mesh, bands at 53 k-points): 9 s on 16 vCPUs (AMD EPYC).", "r²SCAN single point with band energies, 3 runs (21 atoms, 4×4×4 k-mesh): from 10 s (bands at 14 k-points) to 14 s (bands at 18 k-points) on 4 vCPUs (AMD EPYC), summing to 35 s.", "Together these used 7.5 vCPU-minutes."]}}